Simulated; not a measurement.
{"formula": "Ba5In2Al2IrO13Cl", "space_group": "P6_3/mmc", "property": "Mössbauer parameters", "of": {"nucleus": "193Ir"}, "method": {"name": "r²SCAN", "program": "dft", "known_error": "These runs use the DFT code's usual PAW data, as the ground state did."}, "notes": ["The hyperfine field rests on the calculated magnetic order, leaves out its orbital and dipolar parts, which can be as large, and isn't given as a value. It has hardly been tested at this nucleus, and may be several times off.", "Spin–orbit coupling is left out, which can move the gradients at and beside In and Ir. In our tests it moved some heavy elements' by next to nothing, and Bi's in Bi₂Se₃ by over half.", "The gradients are those of the magnetic state, whose order, uneven filling of the orbitals or slight distortion can give a site a gradient or an asymmetry that the structure's symmetry forbids.", "The gradient at Ir depends on how its open d shell is filled, which spin–orbit coupling, left out here, can change. In our tests on four salts of Fe with nearly degenerate d orbitals, the splittings were mostly 1.6 to 3 times too large.", "The remaining notes are on the crystal's structure and ground state.", "With spin–orbit coupling a gap in r²SCAN is usually too narrow, so it needn't be nearer the real one than the gap without.", "The magnetic orders were compared without spin–orbit coupling, which is strong on Ir, and can change which is lowest.", "r²SCAN can choose the wrong magnetic order, or give one to a crystal that really has none."], "caution": "The crystal's structure or ground state is in some doubt; see the notes after the results.", "structure": {"cell": {"a": 5.874, "c": 25.231}, "sites": [["Ba", "2b", 0, 0, 0.25], ["Ba", "4f", "1/3", "2/3", 0.0399], ["Ba", "4f", "1/3", "2/3", 0.6307], ["In", "4e", 0, 0, 0.1122], ["Al", "4f", "1/3", "2/3", 0.1817], ["Ir", "2a", 0, 0, 0], ["O", "2c", "1/3", "2/3", 0.25], ["O", "12k", 0.1548, 0.3096, 0.5474], ["O", "12k", 0.1734, 0.3468, 0.1551], ["Cl", "2d", "1/3", "2/3", 0.75]], "relaxed_in": "r²SCAN", "starting_structure": "a measured one from the Crystallography Open Database"}, "values": {"sites": {"Ir": {"isomer_shift_mm_per_s": 0.11, "quadrupole_splitting_mm_per_s": -6.67, "Vzz_1e21_V_per_m2": -43.2, "asymmetry": 0.04, "Vzz_axis": "along c", "contact_hyperfine_field_T": null}}}, "ground_state": {"method": "r²SCAN", "program": "dft", "energy_above_hull_meV_per_atom": 0, "magnetic_order": "antiferromagnetic"}, "notes_on_the_results": {"notes": ["The parameters are for atoms at rest. Velocities are for the γ ray of 73 keV. The splitting has the sign of eQVzz, for the ground level's tabulated quadrupole moment Q of +751 mb (Stone, IAEA, INDC(NDS)-0833, 2021).", "At Ir the calculation gives a contact hyperfine field of size 54.2 T.", "By Löwdin's projections in the DFT code, Ir's d orbitals hold 6.82 electrons, and dxy + dx²−y² − (dxz + dyz)/2 − dz² is −0.44, with z along the axis of Vzz. These counts move charge from anions to cations, so they compare only between sites with like neighbours, and to about 0.03 electron. A positive imbalance makes Vzz more positive, but uneven p orbitals, which aren't counted, often outweigh it.", "The isomer shift is against Ir metal, from the density at the nucleus by a straight line that is fitted to the measured shifts of 7 sites. So few sites make the known error itself unsure, and five of them are complex ions, which we calculated in salts of our own choice.", "The remaining notes are on the crystal's structure and ground state.", "The ground state's band edges weren't searched for again with spin–orbit coupling, so its gap with that may be too wide.", "Without a U, the gap in r²SCAN of a compound with moments on an open d shell can be several times too narrow.", "By the formula's charges, its Ir has four 5d electrons, and in an octahedron spin–orbit coupling usually leaves such an ion with no moment (J = 0). So the real crystal may well have no moments on Ir, and no order of them. In our tests K₂OsBr₆ and Ba₂YIrO₆ kept their moments even with the coupling, though both are really non-magnetic (Warzanowski et al., doi:10.1103/PhysRevB.108.125120, 2023; and Hammerath et al., arXiv:1707.06027, 2017)."]}, "run_times": {"this_property": ["r²SCAN single point with electric field gradients (96 atoms, 48 k-points, spin-polarised): 2.4 min on 16 vCPUs (Intel Xeon).", "r²SCAN single point (96 atoms, 48 k-points, spin-polarised): 13 min on 16 vCPUs (AMD EPYC).", "Together these used 4.0 vCPU-hours."]}}